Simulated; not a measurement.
{"formula": "MgGa2Te4", "space_group": "I-4", "property": "Seebeck coefficient against doping and temperature", "of": {"carriers": "holes"}, "method": {"name": "Boltzmann equation at a constant relaxation time, on r²SCAN's bands with spin–orbit coupling and without rVV10", "program": "The DFT code and BoltzTraP2 26.3.1", "known_error": "In our only tests with gaps over 1 eV in r²SCAN, on three oxides and TiCoSb, whose gaps reach 2.2 eV, it fell short of all 14 measured coefficients, typically by a third."}, "notes": ["BoltzTraP2 interpolated the bands from 232 k-points that symmetry leaves distinct, and misses further points near the edges by about 1 meV.", "Each mass is that of one parabolic band with as many holes and the same conductivity or Seebeck coefficient.", "The values without an axis are for grains of all orientations side by side.", "While one sign of carrier conducts, the coefficient depends on how the relaxation time changes with energy, and not on its length. The second set of values has scattering in proportion to the density of states, which in doped crystals missed measurements by more, nearly always falling short, and sometimes had the wrong sign.", "The highest power factor is sought among the dopings of 10¹⁷ to 10²¹ per cm³ that give the coefficient the carriers' own sign, and leave the Fermi level within 0.5 eV of the gap.", "Doping only moves the Fermi level in the static crystal's bands, which is crude at 10²¹ per cm³. Phonon drag and polarons are left out, and whether the crystal can be so doped or so heated isn't calculated.", "The remaining notes are on the crystal's structure and ground state.", "The gap in r²SCAN+rVV10 is typically 20 to 30% too narrow, by our tests.", "With spin–orbit coupling a gap in r²SCAN+rVV10 is usually too narrow, so it needn't be nearer the real one than the gap without."], "values": {"net_doping_per_cm3": [1e+18, 1e+19, 1e+20, 1e+21], "seebeck_coefficient_microvolt_per_K": {"300 K": [512, 316, 138, 41], "600 K": [607, 410, 220, 79], "900 K": [665, 468, 274, 110]}, "seebeck_coefficient_with_scattering_by_density_of_states_microvolt_per_K": {"300 K": [451, 258, 95, 12], "600 K": [545, 348, 162, 27], "900 K": [598, 400, 208, 47]}, "seebeck_coefficient_by_axis_microvolt_per_K": {"a": {"300 K": [511, 315, 138, 40], "600 K": [606, 409, 219, 76], "900 K": [662, 464, 270, 104]}, "c": {"300 K": [514, 318, 139, 43], "600 K": [610, 412, 222, 85], "900 K": [671, 473, 280, 121]}}, "conductivity_over_relaxation_time_1e18_per_ohm_m_s": {"300 K": [0.039, 0.39, 3.8, 31], "600 K": [0.037, 0.37, 3.6, 29], "900 K": [0.033, 0.33, 3.2, 27]}, "conductivity_over_relaxation_time_by_axis_1e18_per_ohm_m_s": {"a": {"300 K": [0.039, 0.39, 3.8, 30], "600 K": [0.036, 0.36, 3.5, 28], "900 K": [0.032, 0.32, 3.2, 25]}, "c": {"300 K": [0.04, 0.4, 3.9, 32], "600 K": [0.038, 0.38, 3.7, 31], "900 K": [0.035, 0.35, 3.4, 29]}}, "undoped_seebeck_coefficient_microvolt_per_K": {"900 K": -141}, "undoped_seebeck_coefficient_with_scattering_by_density_of_states_microvolt_per_K": {"900 K": -312}, "undoped_seebeck_coefficient_by_axis_microvolt_per_K": {"a": {"900 K": -172}, "c": {"900 K": -80}}, "undoped_conductivity_over_relaxation_time_1e18_per_ohm_m_s": {"900 K": 0.00061}, "undoped_conductivity_over_relaxation_time_by_axis_1e18_per_ohm_m_s": {"a": {"900 K": 0.00061}, "c": {"900 K": 0.0006}}, "undoped_carriers_of_each_sign_per_cm3": {"900 K": 7900000000000000.0}, "fermi_level_below_the_valence_band_top_eV": {"300 K": [-0.08, -0.02, 0.06, 0.27], "600 K": [-0.23, -0.11, 0.02, 0.26], "900 K": [-0.4, -0.22, -0.03, 0.23]}, "conductivity_mass_in_electron_masses": {"300 K": [0.72, 0.72, 0.73, 0.92], "600 K": [0.77, 0.77, 0.79, 0.96], "900 K": [0.85, 0.85, 0.87, 1.1]}, "seebeck_mass_in_electron_masses": {"300 K": [1.2, 1.2, 1.2, 1.4], "600 K": [1.2, 1.2, 1.2, 1.4], "900 K": [1.3, 1.3, 1.3, 1.3]}, "highest_power_factor_over_relaxation_time_1e10_W_per_m_K2_s": {"300 K": 7.4, "600 K": 21, "900 K": 35}, "doping_at_that_power_factor_per_cm3": {"300 K": 1e+20, "600 K": 4e+20, "900 K": 5e+20}, "seebeck_coefficient_at_that_power_factor_microvolt_per_K": {"300 K": 134, "600 K": 132, "900 K": 148}, "gap_of_these_bands_eV": 1.52}, "structure": {"cell": {"a": 6.17, "c": 11.737}, "sites": [["Mg", "2a", 0, 0, 0], ["Ga", "2b", 0, 0, 0.5], ["Ga", "2c", 0, 0.5, 0.25], ["Te", "8g", 0.2274, 0.2487, 0.6369]], "relaxed_in": "r²SCAN+rVV10", "starting_structure": "a calculated one, made by putting other elements into a structure from the Materials Project or the Crystallography Open Database and relaxing it with the learned potential PET-OMat"}, "ground_state": {"method": "r²SCAN+rVV10", "program": "dft", "energy_above_hull_meV_per_atom": 0, "magnetic_order": "none"}, "notes_on_the_results": {"notes": ["The bands have a gap of 1.52 eV, against a gap of 1.78 eV without spin–orbit coupling.", "Within 0.3 eV of their top, the valence bands have maxima at Γ (one valley) and at Γ (one valley, 0.02 eV lower).", "The undoped values hang on the gap, and the coefficient above all on the assumption that electrons and holes have the same relaxation time. At 900 K they hold only for a perfect crystal, since a real one's defects can outnumber so few carriers. At 300 and 600 K the gap is too wide for the sums to give them."]}, "run_times": {"this_property": ["r²SCAN single point, 2 runs (7 atoms): 11 s (200 k-points) and 12 s (4×4×4 k-mesh) on 4 vCPUs (Intel Xeon).", "r²SCAN single point with band energies, 4 runs (7 atoms, 4×4×4 k-mesh): from 8 s (bands at 4 k-points) to 20 s (bands at 62 k-points) on 4 vCPUs, summing to 48 s.", "r²SCAN+SOC single point with band energies, 4 runs (7 atoms, 4×4×4 k-mesh): from 9 s (bands at 11 k-points) to 33 s (bands at 127 k-points) on 16 vCPUs (AMD EPYC), summing to 86 s.", "BoltzTraP2, band interpolation and Boltzmann transport (7 atoms, 14 bands, 232 irreducible k-points): 16 s on 4 vCPUs (AMD EPYC).", "BoltzTraP2, band interpolation and search for valleys (7 atoms, 14 bands, 232 irreducible k-points): 12 s on 4 vCPUs (AMD EPYC).", "Together these used 30 vCPU-minutes."]}}